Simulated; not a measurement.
{"material": "YIn on GaSb(110)", "family": "metallic compounds on III–V and II–VI semiconductors", "design": {"semiconductor": "GaSb", "face": "(110)", "contact": "YIn"}, "name": "YIn on GaSb(110)", "semiconductor": "GaSb", "semiconductor_face": "(110)", "contact": "YIn", "contact_structure": "relaxed from COD 1539397", "contact_space_group": "Pm-3m", "spin": "none, so any magnetic order is left out", "terminating_element": null, "segregated_element": null, "method": "Periodic cells of alternating semiconductor and contact, each with two interfaces and its own orientation of the contact, which takes the strain. The learned potential PET-MAD chose each cell's endings and arrangement. Our DFT code then relaxed all but the semiconductor's middle in r²SCAN (PAW, 480 eV). A barrier joins r²SCAN's Fermi level to the bulk's HSE06 band edges through the electrostatic potential in that middle, with spin–orbit coupling in the valence edge. It and the interface energy are means of the cell's two interfaces. The interface energy is against the bulk semiconductor and the strained contact, whose strain energy is the learned potential's, at the chemical potentials given, which are in the middle of any range that is left free, and against the pure element for any added atoms. That with no reservoir has each cell at the potentials that favour it least, of those that the two crystals allow. A relaxation has settled once its forces are under 0.12 eV/Å and the next step promises under 0.03 eV, or once they are under 0.35 eV/Å and two steps have gained under 0.03 eV.", "check_against_measurements": {"summary": "This method failed its comparison with measurements on such contacts. Against 47 published barriers of cleanly laid contacts on III–V crystals, nearly all pure metals and two on an antimony-covered face, it was 0.30 eV off (root mean square), and 0.19 eV too low on average. The difference between two contacts on one crystal was 0.22 eV off, which is worse than the 0.17 eV of predicting none, though the difference between two semiconductors under one metal did beat that. These compounds, the ordered alloys and interface energies are unchecked. So these values are this method's, and aren't known to be a real contact's.", "properties": {}}, "notes": ["every interface is clean and at 0 K; the search lets the outer 3 to 4 Å of each crystal mix, which for a reactive metal can take up most or all of the contact, as that may be only 11 Å thick", "the search is short and can miss the lowest arrangement, and the barriers have no image lowering or band bending", "the k-mesh is shifted to leave out the zone's centre, so states at a band's very edge aren't sampled; a negative barrier means that the Fermi level lies in the band, and its size is rough", "VASP supplied the band edges' small steps from the k-mesh to the true extrema, and the spin–orbit shift"], "caution": "Some of these results are doubtful; see the notes after them.", "electron_barrier_eV": 0.28, "hole_barrier_eV": 0.26, "hse06_band_gap_eV": 0.54, "interface_energy_J_per_m2": -0.46, "interface_energy_with_no_reservoir_J_per_m2": 0.0, "values_are": "means over the cells", "cells_without_a_result": 0, "barrier_standard_error_eV": 0.1, "barrier_standard_error_is": "from the difference between a cell's two interfaces", "chemical_potentials_against_the_elements_eV": {"Ga": -0.23, "Sb": -0.23, "Y": -0.62, "In": -0.62}, "cells": [{"contact_face": "(110)", "contact_strains_percent": [-5.7, -5.7], "area_angstrom2": 53.2, "formula": "Ga22In13Sb24Y18", "electron_barrier_eV": 0.34, "hole_barrier_eV": 0.19, "interface_energy_J_per_m2": -0.92, "rough_electron_barriers_at_the_semiconductors_upper_and_lower_faces_from_the_field_in_its_middle_eV": [0.6, 0.09], "depth_of_the_deepest_atom_whose_bonding_differs_from_the_bulks_angstrom": 4.5, "k_mesh": [4, 4, 1], "largest_force_eV_per_angstrom": 0.046, "relaxation_settled": true, "thickest_mixed_layer_angstrom": 5.1, "contact_atoms": 31, "contact_atoms_over_3.6_angstrom_from_the_semiconductors": 13, "structure_from_the_learned_potential": {"lattice_angstrom": [[0.0, 6.132, 0.0], [-8.672, 0.0, 0.0], [1.804, 0.062, 40.302]], "species": ["In", "In", "Y", "In", "Y", "Y", "In", "In", "In", "Y", "Y", "Sb", "Sb", "Y", "Ga", "Sb", "Y", "Y", "Sb", "Ga", "Ga", "Sb", "Sb", "Ga", "Sb", "Sb", "Ga", "Ga", "Sb", "Sb", "Ga", "Ga", "Sb", "Sb", "Ga", "Ga", "Sb", "Sb", "Ga", "Ga", "Sb", "Sb", "Ga", "Ga", "Sb", "Sb", "Ga", "Ga", "Ga", "Ga", "Sb", "Sb", "Sb", "Sb", "Y", "Y", "Ga", "Ga", "Sb", "Y", "Ga", "Sb", "Y", "Y", "Y", "Ga", "In", "Y", "In", "In", "In", "In", "In", "In", "Y", "Y", "Y"], "cartesian_positions_angstrom": [[-1.288, 5.741, -16.82], [-7.417, 1.048, -17.223], [-4.251, 0.154, -17.537], [-4.644, 3.23, -17.91], [-1.591, 2.7, -17.683], [-7.349, 4.013, -16.452], [-3.042, -0.021, -14.478], [-5.821, 6.016, -14.846], [-0.979, 3.991, -14.402], [-8.719, 1.054, -14.212], [-4.329, 3.0, -14.552], [-6.403, 1.624, -12.362], [-2.352, 1.926, -12.36], [-6.806, 4.611, -12.192], [-3.592, 4.573, -12.036], [-4.981, 4.661, -9.65], [-4.4, 1.648, -10.068], [-8.734, 1.638, -10.193], [-1.002, 5.072, -11.38], [-7.922, 4.324, -9.288], [-4.376, 6.188, -7.475], [-2.13, 1.603, -7.749], [-6.561, 1.69, -7.693], [0.075, -0.097, -7.611], [-4.336, 4.599, -5.42], [0.0, 4.599, -5.42], [-2.168, 3.066, -5.42], [-6.504, 3.066, -5.42], [-2.168, 1.533, -3.252], [-6.504, 1.533, -3.252], [0.0, 0.0, -3.252], [-4.336, 0.0, -3.252], [0.0, 4.599, -1.084], [-4.336, 4.599, -1.084], [-6.504, 3.066, -1.084], [-2.168, 3.066, -1.084], [-6.504, 1.533, 1.084], [-2.168, 1.533, 1.084], [-4.336, 0.0, 1.084], [0.0, 0.0, 1.084], [-4.336, 4.599, 3.252], [0.0, 4.599, 3.252], [-2.168, 3.066, 3.252], [-6.504, 3.066, 3.252], [-2.168, 1.533, 5.42], [-6.504, 1.533, 5.42], [0.0, 0.0, 5.42], [-4.336, 0.0, 5.42], [-6.5, 3.278, 7.37], [-2.247, 3.085, 7.601], [-0.055, 4.673, 7.66], [-4.349, 4.762, 7.66], [-2.291, 1.349, 9.765], [-6.334, 2.419, 9.865], [-8.263, 0.014, 10.37], [-3.834, 4.621, 10.718], [-4.14, 1.651, 11.661], [-5.964, 0.054, 12.217], [-1.207, 4.619, 12.392], [-7.171, 3.116, 12.556], [-1.528, 1.805, 12.708], [-5.096, 4.61, 14.464], [-7.946, 0.109, 14.382], [-4.557, 1.515, 14.634], [-2.138, 4.249, 15.262], [-1.699, 1.168, 15.575], [-6.444, 1.364, 17.497], [-5.511, 4.577, 17.597], [0.792, 3.047, 15.663], [-0.017, 5.459, 17.402], [-3.349, 2.129, 17.55], [-4.836, 5.149, 20.876], [-1.752, 1.483, 19.983], [-7.901, 3.041, 19.479], [-4.962, 2.095, 20.231], [-2.226, 4.573, 19.369], [-7.776, -0.139, 20.457]]}, "structure_relaxed_in_r2scan": {"lattice_angstrom": [[0.0, 6.132, 0.0], [-8.672, 0.0, 0.0], [1.976, 0.071, 40.382]], "species": ["In", "In", "Y", "In", "Y", "Y", "In", "In", "In", "Y", "Y", "Sb", "Sb", "Y", "Ga", "Sb", "Y", "Y", "Sb", "Ga", "Ga", "Sb", "Sb", "Ga", "Sb", "Sb", "Ga", "Ga", "Sb", "Sb", "Ga", "Ga", "Sb", "Sb", "Ga", "Ga", "Sb", "Sb", "Ga", "Ga", "Sb", "Sb", "Ga", "Ga", "Sb", "Sb", "Ga", "Ga", "Ga", "Ga", "Sb", "Sb", "Sb", "Sb", "Y", "Y", "Ga", "Ga", "Sb", "Y", "Ga", "Sb", "Y", "Y", "Y", "Ga", "In", "Y", "In", "In", "In", "In", "In", "In", "Y", "Y", "Y"], "cartesian_positions_angstrom": [[-1.313, 5.658, -16.858], [-7.464, 1.011, -17.29], [-4.271, 0.053, -17.593], [-4.744, 3.133, -17.985], [-1.586, 2.646, -17.953], [-7.392, 3.961, -16.343], [-3.051, 0.071, -14.629], [-5.838, 6.061, -14.901], [-0.972, 4.101, -14.249], [-8.734, 1.1, -14.25], [-4.308, 3.101, -14.581], [-6.452, 1.713, -12.354], [-2.412, 1.883, -12.4], [-6.74, 4.714, -12.153], [-3.543, 4.701, -12.169], [-4.908, 4.718, -9.641], [-4.448, 1.678, -10.059], [-8.816, 1.712, -10.256], [-0.932, 4.952, -11.162], [-7.657, 4.206, -9.125], [-4.34, 6.232, -7.443], [-2.09, 1.597, -7.744], [-6.574, 1.725, -7.71], [0.112, -0.12, -7.642], [-4.336, 4.599, -5.42], [0.0, 4.599, -5.42], [-2.168, 3.066, -5.42], [-6.504, 3.066, -5.42], [-2.168, 1.533, -3.252], [-6.504, 1.533, -3.252], [0.0, 0.0, -3.252], [-4.336, 0.0, -3.252], [0.0, 4.599, -1.084], [-4.336, 4.599, -1.084], [-6.504, 3.066, -1.084], [-2.168, 3.066, -1.084], [-6.504, 1.533, 1.084], [-2.168, 1.533, 1.084], [-4.336, 0.0, 1.084], [0.0, 0.0, 1.084], [-4.336, 4.599, 3.252], [0.0, 4.599, 3.252], [-2.168, 3.066, 3.252], [-6.504, 3.066, 3.252], [-2.168, 1.533, 5.42], [-6.504, 1.533, 5.42], [0.0, 0.0, 5.42], [-4.336, 0.0, 5.42], [-6.49, 3.264, 7.388], [-2.233, 3.102, 7.579], [-0.039, 4.681, 7.68], [-4.343, 4.762, 7.663], [-2.306, 1.296, 9.66], [-6.329, 2.46, 9.943], [-8.31, 0.071, 10.407], [-3.852, 4.698, 10.721], [-4.067, 1.674, 11.604], [-5.966, 0.196, 12.19], [-1.257, 4.642, 12.439], [-7.233, 3.129, 12.622], [-1.5, 1.815, 12.697], [-5.128, 4.597, 14.411], [-7.927, 0.059, 14.394], [-4.468, 1.522, 14.558], [-2.234, 4.416, 15.348], [-1.701, 1.278, 15.512], [-6.418, 1.316, 17.376], [-5.541, 4.554, 17.6], [0.621, 3.025, 15.76], [-0.081, 5.54, 17.42], [-3.361, 2.053, 17.534], [-4.825, 5.081, 20.964], [-1.735, 1.399, 19.97], [-7.917, 2.971, 19.294], [-4.975, 2.044, 20.207], [-2.244, 4.493, 19.359], [-7.778, -0.24, 20.461]]}}, {"contact_face": "(100)", "contact_strains_percent": [0.0, -5.7], "area_angstrom2": 79.8, "formula": "Ga36In18Sb39Y27", "electron_barrier_eV": 0.34, "hole_barrier_eV": 0.2, "interface_energy_J_per_m2": -0.36, "rough_electron_barriers_at_the_semiconductors_upper_and_lower_faces_from_the_field_in_its_middle_eV": [0.28, 0.4], "depth_of_the_deepest_atom_whose_bonding_differs_from_the_bulks_angstrom": 4.3, "k_mesh": [4, 4, 1], "largest_force_eV_per_angstrom": 0.055, "relaxation_settled": true, "thickest_mixed_layer_angstrom": 3.5, "contact_atoms": 45, "contact_atoms_over_3.6_angstrom_from_the_semiconductors": 22, "structure_from_the_learned_potential": {"lattice_angstrom": [[4.336, 6.132, 0.0], [-8.672, 6.132, 0.0], [-5.771, -0.113, 42.159]], "species": ["In", "In", "In", "In", "In", "In", "Y", "Y", "Y", "Y", "Ga", "Ga", "Sb", "Y", "Sb", "Sb", "Ga", "Y", "Y", "Sb", "Ga", "Sb", "Sb", "Ga", "Sb", "Sb", "Ga", "Ga", "Sb", "Ga", "Ga", "Ga", "Sb", "Sb", "Ga", "Sb", "Sb", "Sb", "Sb", "Ga", "Ga", "Ga", "Sb", "Sb", "Sb", "Ga", "Ga", "Ga", "Sb", "Sb", "Sb", "Ga", "Ga", "Ga", "Sb", "Sb", "Sb", "Ga", "Ga", "Ga", "Sb", "Sb", "Sb", "Ga", "Ga", "Ga", "Sb", "Sb", "Sb", "Ga", "Ga", "Ga", "Ga", "Ga", "Sb", "Sb", "Ga", "Sb", "Sb", "Ga", "Ga", "Sb", "Y", "Sb", "Y", "Y", "Ga", "Sb", "Y", "Sb", "Ga", "Y", "Y", "Sb", "Y", "Y", "In", "In", "In", "In", "In", "In", "Y", "Y", "Y", "Y", "Y", "Y", "In", "In", "In", "In", "In", "In", "Y", "Y", "Y", "Y", "Y", "Y"], "cartesian_positions_angstrom": [[-5.863, 5.934, -18.476], [-0.517, 7.005, -18.195], [-2.993, 3.457, -18.153], [2.194, 5.22, -18.1], [-0.364, 1.568, -18.076], [-4.328, 8.898, -17.843], [-3.206, 6.215, -16.688], [-1.627, 9.737, -16.422], [-0.181, 4.161, -16.285], [-6.763, 7.254, -15.88], [2.727, 3.997, -15.666], [-2.894, 3.569, -15.336], [-0.725, 7.093, -15.101], [2.466, 7.031, -14.89], [-3.848, 11.194, -14.36], [-4.632, 5.231, -14.118], [0.962, 3.202, -13.881], [-4.003, 8.271, -13.869], [-1.424, 4.718, -12.824], [-2.276, 1.642, -11.988], [-0.033, 0.154, -11.915], [-6.505, 7.843, -11.914], [-1.916, 7.65, -11.819], [-4.233, 6.297, -11.587], [0.013, 4.723, -9.968], [-4.332, 10.757, -9.8], [-2.025, 3.037, -9.725], [-2.196, 9.173, -9.701], [-4.312, 4.527, -9.668], [2.104, 3.176, -9.68], [-0.017, 6.077, -7.671], [-4.33, 12.266, -7.605], [-6.502, 7.674, -7.588], [2.153, 7.634, -7.576], [-4.33, 6.154, -7.562], [-2.155, 7.654, -7.548], [-4.336, 4.599, -5.42], [-4.336, 10.731, -5.42], [0.0, 4.599, -5.42], [-2.168, 9.198, -5.42], [-6.504, 9.198, -5.42], [-2.168, 3.066, -5.42], [-2.168, 7.665, -3.252], [-6.504, 7.665, -3.252], [-2.168, 1.533, -3.252], [-4.336, 6.132, -3.252], [-4.336, 12.264, -3.252], [0.0, 6.132, -3.252], [-4.336, 4.599, -1.084], [-4.336, 10.731, -1.084], [0.0, 4.599, -1.084], [-2.168, 9.198, -1.084], [-6.504, 9.198, -1.084], [-2.168, 3.066, -1.084], [-2.168, 7.665, 1.084], [-6.504, 7.665, 1.084], [-2.168, 1.533, 1.084], [-4.336, 6.132, 1.084], [4.336, 6.132, 1.084], [0.0, 6.132, 1.084], [-4.336, 4.599, 3.252], [-4.336, 10.731, 3.252], [0.0, 4.599, 3.252], [-2.168, 9.198, 3.252], [-6.504, 9.198, 3.252], [-2.168, 3.066, 3.252], [-2.168, 7.665, 5.42], [-6.504, 7.665, 5.42], [-2.168, 1.533, 5.42], [-4.336, 6.132, 5.42], [4.336, 6.132, 5.42], [0.0, 6.132, 5.42], [-2.162, 9.175, 7.553], [2.123, 3.17, 7.51], [-4.318, 10.785, 7.594], [-4.297, 4.529, 7.574], [-2.022, 2.923, 7.679], [0.052, 4.786, 7.765], [-2.486, 7.597, 9.669], [-0.117, 0.249, 9.644], [-4.681, 6.192, 9.774], [-6.67, 7.967, 9.862], [-2.086, 4.622, 10.078], [1.781, 7.873, 10.512], [-1.245, 9.884, 10.917], [1.782, 4.862, 10.58], [-0.477, 6.633, 11.477], [-3.939, 10.994, 11.79], [0.119, 1.717, 12.549], [-3.793, 5.241, 12.879], [-1.863, 8.012, 13.146], [-4.802, 8.193, 12.699], [0.954, 8.383, 13.685], [1.757, 4.149, 13.566], [-0.982, 5.173, 14.044], [-6.523, 4.594, 14.26], [-6.666, 7.388, 15.541], [-0.865, 2.467, 15.654], [-1.603, 7.79, 15.849], [-3.692, 4.837, 15.915], [-4.791, 9.824, 15.827], [1.484, 5.854, 16.006], [4.032, 6.305, 17.779], [-1.919, 10.357, 17.791], [1.015, 8.348, 17.827], [1.559, 3.322, 18.075], [-4.223, 7.359, 17.794], [-1.243, 5.312, 17.93], [-0.976, 2.665, 19.978], [-6.604, 6.714, 19.882], [-3.805, 4.691, 19.883], [1.391, 5.943, 19.94], [-4.378, 9.971, 19.895], [-1.504, 7.911, 19.872], [3.958, 6.426, 21.939], [-1.993, 10.414, 22.113], [0.739, 8.452, 22.064], [1.806, 3.211, 21.899], [-3.972, 7.265, 21.7], [-1.163, 5.144, 21.962]]}, "structure_relaxed_in_r2scan": {"lattice_angstrom": [[4.336, 6.132, 0.0], [-8.672, 6.132, 0.0], [-5.789, -0.108, 42.182]], "species": ["In", "In", "In", "In", "In", "In", "Y", "Y", "Y", "Y", "Ga", "Ga", "Sb", "Y", "Sb", "Sb", "Ga", "Y", "Y", "Sb", "Ga", "Sb", "Sb", "Ga", "Sb", "Sb", "Ga", "Ga", "Sb", "Ga", "Ga", "Ga", "Sb", "Sb", "Ga", "Sb", "Sb", "Sb", "Sb", "Ga", "Ga", "Ga", "Sb", "Sb", "Sb", "Ga", "Ga", "Ga", "Sb", "Sb", "Sb", "Ga", "Ga", "Ga", "Sb", "Sb", "Sb", "Ga", "Ga", "Ga", "Sb", "Sb", "Sb", "Ga", "Ga", "Ga", "Sb", "Sb", "Sb", "Ga", "Ga", "Ga", "Ga", "Ga", "Sb", "Sb", "Ga", "Sb", "Sb", "Ga", "Ga", "Sb", "Y", "Sb", "Y", "Y", "Ga", "Sb", "Y", "Sb", "Ga", "Y", "Y", "Sb", "Y", "Y", "In", "In", "In", "In", "In", "In", "Y", "Y", "Y", "Y", "Y", "Y", "In", "In", "In", "In", "In", "In", "Y", "Y", "Y", "Y", "Y", "Y"], "cartesian_positions_angstrom": [[-5.858, 5.857, -18.475], [-0.53, 7.017, -18.232], [-2.988, 3.459, -18.179], [2.25, 5.182, -18.096], [-0.37, 1.577, -18.096], [-4.215, 8.99, -17.843], [-3.184, 6.266, -16.72], [-1.5, 9.705, -16.344], [-0.164, 4.184, -16.323], [-6.735, 7.256, -15.91], [2.684, 4.029, -15.589], [-2.86, 3.612, -15.42], [-0.71, 7.032, -15.12], [2.459, 7.09, -14.874], [-3.851, 11.205, -14.382], [-4.565, 5.275, -14.14], [0.852, 3.093, -13.907], [-3.95, 8.284, -13.832], [-1.471, 4.742, -12.892], [-2.25, 1.656, -11.985], [-0.029, 0.132, -11.911], [-6.519, 7.836, -11.931], [-1.944, 7.62, -11.738], [-4.264, 6.281, -11.559], [-0.01, 4.729, -9.987], [-4.351, 10.766, -9.775], [-2.032, 3.04, -9.708], [-2.225, 9.186, -9.654], [-4.327, 4.505, -9.65], [2.093, 3.179, -9.702], [-0.022, 6.064, -7.674], [-4.336, 12.279, -7.59], [-6.504, 7.686, -7.601], [2.139, 7.635, -7.57], [-4.344, 6.147, -7.56], [-2.165, 7.641, -7.532], [-4.336, 4.599, -5.42], [-4.336, 10.731, -5.42], [0.0, 4.599, -5.42], [-2.168, 9.198, -5.42], [-6.504, 9.198, -5.42], [-2.168, 3.066, -5.42], [-2.168, 7.665, -3.252], [-6.504, 7.665, -3.252], [-2.168, 1.533, -3.252], [-4.336, 6.132, -3.252], [-4.336, 12.264, -3.252], [0.0, 6.132, -3.252], [-4.336, 4.599, -1.084], [-4.336, 10.731, -1.084], [0.0, 4.599, -1.084], [-2.168, 9.198, -1.084], [-6.504, 9.198, -1.084], [-2.168, 3.066, -1.084], [-2.168, 7.665, 1.084], [-6.504, 7.665, 1.084], [-2.168, 1.533, 1.084], [-4.336, 6.132, 1.084], [4.336, 6.132, 1.084], [0.0, 6.132, 1.084], [-4.336, 4.599, 3.252], [-4.336, 10.731, 3.252], [0.0, 4.599, 3.252], [-2.168, 9.198, 3.252], [-6.504, 9.198, 3.252], [-2.168, 3.066, 3.252], [-2.168, 7.665, 5.42], [-6.504, 7.665, 5.42], [-2.168, 1.533, 5.42], [-4.336, 6.132, 5.42], [4.336, 6.132, 5.42], [0.0, 6.132, 5.42], [-2.209, 9.195, 7.576], [2.187, 3.232, 7.467], [-4.311, 10.868, 7.685], [-4.245, 4.468, 7.596], [-1.758, 2.798, 7.666], [0.11, 4.861, 7.708], [-2.64, 7.579, 9.683], [-0.669, 1.021, 9.17], [-4.928, 6.115, 9.792], [-6.807, 8.035, 9.824], [-2.052, 4.623, 9.962], [1.745, 8.039, 11.133], [-1.129, 9.693, 11.028], [2.017, 4.964, 10.409], [-0.469, 6.574, 11.482], [-3.754, 11.093, 11.624], [0.14, 1.643, 12.637], [-3.792, 5.23, 12.951], [-1.878, 7.873, 13.225], [-4.704, 8.219, 12.399], [0.858, 8.389, 14.051], [1.816, 4.097, 13.439], [-0.963, 5.062, 14.053], [-6.576, 4.534, 14.225], [-6.576, 7.289, 15.622], [-0.736, 2.479, 15.756], [-1.809, 7.691, 15.905], [-3.725, 4.915, 15.973], [-4.774, 9.74, 15.897], [1.464, 5.658, 16.059], [3.996, 6.252, 17.808], [-1.919, 10.319, 17.778], [0.993, 8.306, 17.799], [1.571, 3.238, 18.174], [-4.212, 7.319, 17.97], [-1.254, 5.247, 17.978], [-1.028, 2.615, 19.989], [-6.643, 6.638, 19.929], [-3.83, 4.61, 19.912], [1.378, 5.922, 19.924], [-4.363, 9.94, 19.932], [-1.461, 7.932, 19.922], [3.929, 6.335, 21.926], [-1.98, 10.392, 22.131], [0.81, 8.417, 22.131], [1.724, 3.141, 21.926], [-4.003, 7.237, 21.715], [-1.184, 5.181, 21.912]]}}, {"contact_face": "(110)", "contact_strains_percent": [0.0, 0.0], "area_angstrom2": 79.8, "formula": "Ga36In24Sb40Y26", "electron_barrier_eV": 0.15, "hole_barrier_eV": 0.38, "interface_energy_J_per_m2": -0.1, "rough_electron_barriers_at_the_semiconductors_upper_and_lower_faces_from_the_field_in_its_middle_eV": [0.02, 0.29], "k_mesh": [4, 4, 1], "largest_force_eV_per_angstrom": 0.068, "relaxation_settled": true, "thickest_mixed_layer_angstrom": 3.2, "contact_atoms": 50, "contact_atoms_over_3.6_angstrom_from_the_semiconductors": 25, "structure_from_the_learned_potential": {"lattice_angstrom": [[4.336, 6.132, 0.0], [-8.672, 6.132, 0.0], [0.824, -0.022, 44.339]], "species": ["In", "In", "In", "In", "Y", "Y", "Y", "Y", "In", "In", "In", "Sb", "Sb", "Y", "In", "Y", "Y", "Y", "Sb", "Y", "Ga", "Sb", "Ga", "Sb", "Sb", "Ga", "Sb", "Ga", "Ga", "Sb", "Ga", "Sb", "Ga", "Sb", "Sb", "Ga", "Ga", "Sb", "Sb", "Sb", "Sb", "Ga", "Ga", "Ga", "Sb", "Sb", "Sb", "Ga", "Ga", "Ga", "Sb", "Sb", "Sb", "Ga", "Ga", "Ga", "Sb", "Sb", "Sb", "Ga", "Ga", "Ga", "Sb", "Sb", "Sb", "Ga", "Ga", "Ga", "Sb", "Sb", "Sb", "Ga", "Ga", "Ga", "Sb", "Sb", "Ga", "Sb", "Ga", "Ga", "Ga", "Ga", "Ga", "Sb", "Sb", "Sb", "Sb", "Sb", "Y", "Sb", "Y", "Ga", "Ga", "Ga", "Y", "Y", "In", "Y", "In", "In", "In", "Sb", "Y", "In", "Y", "Y", "Y", "In", "In", "In", "In", "In", "In", "In", "Y", "Y", "Y", "Y", "In", "In", "In", "In", "Y", "Y", "Y", "Y"], "cartesian_positions_angstrom": [[-0.736, 5.63, -19.102], [-2.607, 3.105, -19.061], [-4.855, 9.157, -18.394], [-7.234, 5.698, -18.201], [-3.951, 6.069, -18.767], [-1.524, 8.777, -18.84], [2.239, 6.199, -18.245], [0.604, 2.694, -18.04], [-4.633, 4.169, -16.469], [-0.286, 5.405, -16.264], [-2.032, 2.714, -16.19], [2.549, 4.104, -15.835], [-2.765, 7.705, -16.082], [-5.743, 7.124, -15.58], [-0.121, 0.494, -15.638], [-2.627, 5.223, -14.07], [0.254, 3.207, -13.892], [-0.099, 7.89, -14.291], [-5.531, 4.632, -13.7], [-3.963, 9.595, -13.532], [0.004, 0.158, -12.671], [-2.16, 1.987, -12.185], [0.08, 5.802, -12.177], [-6.399, 7.956, -12.052], [-2.186, 7.523, -11.857], [-4.518, 6.133, -11.684], [-4.314, 10.89, -10.002], [-2.143, 3.098, -9.776], [2.237, 3.198, -9.73], [0.031, 4.671, -9.749], [-2.284, 9.201, -9.684], [-4.398, 4.528, -9.622], [-4.305, 12.234, -7.655], [-2.133, 1.536, -7.617], [-6.503, 7.699, -7.617], [-4.374, 6.145, -7.539], [0.014, 6.176, -7.565], [-2.199, 7.642, -7.557], [-4.336, 4.599, -5.42], [-4.336, 10.731, -5.42], [0.0, 4.599, -5.42], [-2.168, 9.198, -5.42], [-6.504, 9.198, -5.42], [-2.168, 3.066, -5.42], [-2.168, 7.665, -3.252], [-6.504, 7.665, -3.252], [-2.168, 1.533, -3.252], [-4.336, 6.132, -3.252], [-4.336, 12.264, -3.252], [0.0, 6.132, -3.252], [-4.336, 4.599, -1.084], [-4.336, 10.731, -1.084], [0.0, 4.599, -1.084], [-2.168, 9.198, -1.084], [-6.504, 9.198, -1.084], [-2.168, 3.066, -1.084], [-2.168, 7.665, 1.084], [-6.504, 7.665, 1.084], [-2.168, 1.533, 1.084], [-4.336, 6.132, 1.084], [4.336, 6.132, 1.084], [0.0, 6.132, 1.084], [-4.336, 4.599, 3.252], [-4.336, 10.731, 3.252], [0.0, 4.599, 3.252], [-2.168, 9.198, 3.252], [-6.504, 9.198, 3.252], [-2.168, 3.066, 3.252], [-2.168, 7.665, 5.42], [-6.504, 7.665, 5.42], [-2.168, 1.533, 5.42], [-4.336, 6.132, 5.42], [4.336, 6.132, 5.42], [0.0, 6.132, 5.42], [0.018, 4.578, 7.547], [-4.354, 10.717, 7.569], [-2.148, 3.072, 7.602], [-4.349, 4.551, 7.595], [-6.505, 9.174, 7.601], [-2.193, 9.183, 7.602], [-8.644, 6.113, 9.684], [0.006, 6.16, 9.644], [-4.372, 6.014, 9.769], [-2.194, 1.625, 9.854], [-2.21, 7.668, 9.803], [-6.441, 7.739, 9.836], [-0.23, 4.736, 11.84], [-4.031, 10.939, 12.013], [0.136, 1.758, 12.127], [-4.527, 4.878, 12.303], [-4.236, 7.972, 12.289], [-3.034, 2.455, 12.383], [-1.029, 7.315, 12.377], [2.16, 4.124, 12.927], [-2.246, 5.41, 14.34], [-0.629, 8.887, 14.695], [-1.558, 2.177, 14.771], [-4.663, 11.434, 15.084], [-5.809, 5.786, 15.027], [1.61, 2.368, 15.024], [0.921, 5.83, 14.785], [-3.644, 8.359, 15.319], [-0.329, 3.993, 17.211], [-3.78, 4.561, 17.252], [-5.334, 7.618, 17.786], [1.332, 7.485, 17.448], [-2.618, 10.256, 17.73], [-1.798, 7.041, 17.407], [0.218, 0.928, 17.998], [2.694, 4.575, 18.008], [-6.231, 5.709, 20.542], [-1.716, 2.766, 19.984], [-3.907, 8.995, 20.553], [0.388, 5.735, 19.982], [-0.649, 8.818, 20.144], [-5.13, 11.988, 20.867], [-3.032, 5.867, 20.075], [-7.178, 8.847, 20.562], [-4.209, 4.44, 22.816], [-8.471, 7.61, 23.448], [-2.06, 7.521, 22.767], [-6.432, 10.461, 23.474], [1.274, 7.461, 22.819], [-3.092, 10.608, 23.357], [-0.946, 4.436, 22.568], [-5.262, 7.47, 23.228]]}, "structure_relaxed_in_r2scan": {"lattice_angstrom": [[4.336, 6.132, 0.0], [-8.672, 6.132, 0.0], [0.8, -0.058, 44.395]], "species": ["In", "In", "In", "In", "Y", "Y", "Y", "Y", "In", "In", "In", "Sb", "Sb", "Y", "In", "Y", "Y", "Y", "Sb", "Y", "Ga", "Sb", "Ga", "Sb", "Sb", "Ga", "Sb", "Ga", "Ga", "Sb", "Ga", "Sb", "Ga", "Sb", "Sb", "Ga", "Ga", "Sb", "Sb", "Sb", "Sb", "Ga", "Ga", "Ga", "Sb", "Sb", "Sb", "Ga", "Ga", "Ga", "Sb", "Sb", "Sb", "Ga", "Ga", "Ga", "Sb", "Sb", "Sb", "Ga", "Ga", "Ga", "Sb", "Sb", "Sb", "Ga", "Ga", "Ga", "Sb", "Sb", "Sb", "Ga", "Ga", "Ga", "Sb", "Sb", "Ga", "Sb", "Ga", "Ga", "Ga", "Ga", "Ga", "Sb", "Sb", "Sb", "Sb", "Sb", "Y", "Sb", "Y", "Ga", "Ga", "Ga", "Y", "Y", "In", "Y", "In", "In", "In", "Sb", "Y", "In", "Y", "Y", "Y", "In", "In", "In", "In", "In", "In", "In", "Y", "Y", "Y", "Y", "In", "In", "In", "In", "Y", "Y", "Y", "Y"], "cartesian_positions_angstrom": [[-0.719, 5.61, -19.129], [-2.571, 3.113, -19.108], [-4.833, 9.171, -18.442], [-7.205, 5.672, -18.213], [-3.924, 6.073, -18.684], [-1.433, 8.716, -18.71], [2.259, 6.216, -18.265], [0.646, 2.661, -18.066], [-4.644, 4.229, -16.417], [-0.249, 5.445, -16.298], [-2.06, 2.714, -16.233], [2.549, 4.123, -15.886], [-2.822, 7.712, -16.06], [-5.79, 7.121, -15.559], [-0.116, 0.447, -15.687], [-2.611, 5.203, -14.068], [0.254, 3.185, -13.97], [-0.148, 7.884, -14.333], [-5.527, 4.64, -13.65], [-3.972, 9.632, -13.63], [0.042, 0.137, -12.658], [-2.157, 2.006, -12.241], [0.032, 5.808, -12.164], [-6.372, 7.993, -12.08], [-2.215, 7.555, -11.89], [-4.511, 6.145, -11.664], [-4.325, 10.888, -9.925], [-2.145, 3.078, -9.796], [2.224, 3.199, -9.717], [0.012, 4.67, -9.743], [-2.305, 9.179, -9.68], [-4.405, 4.511, -9.621], [-4.316, 12.225, -7.627], [-2.136, 1.541, -7.605], [-6.522, 7.691, -7.606], [-4.384, 6.14, -7.543], [0.015, 6.173, -7.566], [-2.199, 7.633, -7.548], [-4.336, 4.599, -5.42], [-4.336, 10.731, -5.42], [0.0, 4.599, -5.42], [-2.168, 9.198, -5.42], [-6.504, 9.198, -5.42], [-2.168, 3.066, -5.42], [-2.168, 7.665, -3.252], [-6.504, 7.665, -3.252], [-2.168, 1.533, -3.252], [-4.336, 6.132, -3.252], [-4.336, 12.264, -3.252], [0.0, 6.132, -3.252], [-4.336, 4.599, -1.084], [-4.336, 10.731, -1.084], [0.0, 4.599, -1.084], [-2.168, 9.198, -1.084], [-6.504, 9.198, -1.084], [-2.168, 3.066, -1.084], [-2.168, 7.665, 1.084], [-6.504, 7.665, 1.084], [-2.168, 1.533, 1.084], [-4.336, 6.132, 1.084], [4.336, 6.132, 1.084], [0.0, 6.132, 1.084], [-4.336, 4.599, 3.252], [-4.336, 10.731, 3.252], [0.0, 4.599, 3.252], [-2.168, 9.198, 3.252], [-6.504, 9.198, 3.252], [-2.168, 3.066, 3.252], [-2.168, 7.665, 5.42], [-6.504, 7.665, 5.42], [-2.168, 1.533, 5.42], [-4.336, 6.132, 5.42], [4.336, 6.132, 5.42], [0.0, 6.132, 5.42], [0.023, 4.57, 7.528], [-4.351, 10.714, 7.556], [-2.149, 3.065, 7.604], [-4.345, 4.548, 7.582], [-6.498, 9.163, 7.603], [-2.193, 9.172, 7.606], [-8.634, 6.102, 9.68], [0.01, 6.16, 9.614], [-4.353, 6.006, 9.762], [-2.187, 1.611, 9.846], [-2.204, 7.67, 9.799], [-6.436, 7.717, 9.821], [-0.276, 4.736, 11.81], [-4.035, 10.952, 12.016], [0.171, 1.771, 12.139], [-4.533, 4.903, 12.325], [-4.255, 7.994, 12.283], [-3.019, 2.44, 12.373], [-1.015, 7.305, 12.365], [2.138, 4.164, 12.911], [-2.252, 5.448, 14.339], [-0.603, 8.902, 14.67], [-1.548, 2.208, 14.774], [-4.693, 11.406, 15.09], [-5.859, 5.758, 15.01], [1.622, 2.364, 15.001], [0.928, 5.894, 14.733], [-3.618, 8.358, 15.305], [-0.249, 3.96, 17.164], [-3.765, 4.599, 17.253], [-5.355, 7.651, 17.676], [1.313, 7.502, 17.427], [-2.562, 10.268, 17.687], [-1.796, 6.99, 17.419], [0.186, 0.907, 18.042], [2.725, 4.612, 18.041], [-6.272, 5.658, 20.545], [-1.718, 2.801, 19.973], [-3.895, 9.038, 20.53], [0.349, 5.715, 19.98], [-0.635, 8.781, 20.169], [-5.18, 12.007, 20.902], [-3.089, 5.9, 20.113], [-7.152, 8.803, 20.532], [-4.216, 4.421, 22.854], [-8.465, 7.611, 23.473], [-2.043, 7.52, 22.832], [-6.447, 10.426, 23.47], [1.254, 7.457, 22.891], [-3.092, 10.611, 23.395], [-0.951, 4.432, 22.589], [-5.242, 7.453, 23.242]]}}], "notes_on_the_results": {"notes": ["in cell 3 the two interfaces together are rich in the semiconductor's anions, as the search could choose among a face's endings and add atoms; a real contact with fewer to draw on could have another barrier", "at electron barriers under 0.20 eV the Fermi level is inside r²SCAN's own conduction band, whose electrons may hold the barrier up", "in all of its cells the two crystals have mixed, so the interface isn't abrupt: the barrier there is that of the mixed layer found, and not of the contact's own crystal and face, and the interface energy includes the heat of that reaction, as far as this thin cell and short search let it go", "the search could add or remove atoms at the chemical potentials given, as if from a reservoir, and the interface energy includes what that gained; had the two crystals been their only source, with pure elements left over, the same cells would give 0.00 J/m², or less if those elements reacted in turn", "in cell 1 the thin contact has sheared, changed its structure or lost its order, as most atoms in its middle have left its crystal's sites, and the interface energy includes what that gained", "the calculated gap is 0.2 to 0.4 eV narrower than the measured one"]}, "run_times": ["structure search with the learned potential PET-MAD, 3 runs (77 to 126 atoms): 548 to 725 s each on 16 vCPUs (AMD EPYC).", "r²SCAN relaxation in our DFT code, 3 runs (77 to 126 atoms): 84 to 346 s each on 16 vCPUs (AMD EPYC, Intel Xeon).", "r²SCAN single point in our DFT code (77 atoms): 239 s on 16 vCPUs (AMD EPYC).", "r²SCAN single point in our DFT code, 2 runs (120 to 126 atoms): 106 to 111 s each on 60 vCPUs (AMD EPYC)."]}